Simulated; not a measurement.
{"formula": "AgPtPuO6", "space_group": "P-31c", "property": "relaxed structure and formation energy", "method": {"name": "r²SCAN", "program": "dft", "known_error": "On compounds of Pa to Cm in our tests, with or without rVV10, it missed over 50 measured formation enthalpies by 0.07 to 0.08 eV per atom and 147 volumes by 2.2% on average."}, "notes": ["A learned potential took the relaxation's first steps, and DFT finished it. No distortion of lower symmetry was looked for, except any that an order of spins or orbitals brings, so the crystal may be unstable against one.", "The values with spin–orbit coupling rest on a further run, with no atom moved and the spins started along c. All the others leave it out. With Pa to Cm we haven't tested the coupling's effect on the formation energy against measurement, and it can differ much between functionals and between programs.", "The hull is built from a list of measured and predicted phases of these elements, in the same method. Most of those were relaxed by a learned potential and then loosely by DFT, which in a few left the potential's cell as it was.", "In our tests the cohesive energies of 22 transition metals missed by 0.4 eV per atom on average, and a compound carries its elements' errors in proportion.", "In our tests the cohesive energies of Th to Cm missed by up to 1 eV per atom.", "The density takes Pu's mass number as 244.", "The formation energy is relative to fcc Ag, fcc Pt, distorted δ-Pu (not its usual form, antiferromagnetic in r²SCAN, unlike the real metal) and O₂ molecules.", "Our list of phases has no other structure of this formula, so none was compared.", "A partly filled 5f shell has several states in r²SCAN, and a calculation can end in one that is up to 0.1 eV per atom above the lowest, with another gap and another ranking of the magnetic orders.", "The moments on plutonium are the spins alone, without the orbital moment, which opposes the spin and is usually as large or larger. The real moments on plutonium, and their order, may be quite different, or they may vanish.", "Plutonium has no stable isotope, so this crystal is radioactive.", "Its gap is called direct or indirect in the zone of the magnetic cell, which is twice as large as the crystal's primitive cell and folds its bands. r²SCAN puts the filled 5f levels of plutonium too high and the empty ones too low, so the real gap may be much wider than r²SCAN's, as it was by 1.5 to 2 eV in our tests of three dioxides.", "Its band edges weren't searched for again with spin–orbit coupling, so its gap with that may be too wide. Its two gaps alone don't show whether spin–orbit coupling has inverted the bands.", "r²SCAN can choose the wrong magnetic order, or give one to a crystal that really has none."], "structure": {"cell": {"a": 5.261, "c": 10.129}, "sites": [["Ag", "2b", 0, 0, 0], ["Pt", "2c", "1/3", "2/3", 0.25], ["Pu", "2d", "2/3", "1/3", 0.25], ["O", "12i", 0.0036, 0.3554, 0.1415]], "relaxed_in": "r²SCAN", "before_relaxation": {"source": "a calculated one from the Alexandria database", "space_group": "P-31c", "cell": {"a": 5.31, "c": 10.313}, "sites": [["Ag", "2b", 0, 0, 0], ["Pt", "2c", "1/3", "2/3", 0.25], ["Pu", "2d", "2/3", "1/3", 0.25], ["O", "12i", 0.0025, 0.356, 0.1413]]}}, "values": {"formation_energy_eV_per_atom": -1.335, "energy_above_hull_meV_per_atom": 120, "cohesive_energy_eV_per_atom": 4.54, "band_gap_eV": 0.17, "gap_is_direct": false, "least_direct_gap_eV": 0.19, "density_g_per_cm3": 8.8, "volume_Å3_per_atom": 13.49, "magnetic_order": "antiferromagnetic", "kind_of_order_is_decided_in_this_method": true, "net_moment_μB_per_formula_unit": 0.0, "formation_energy_with_spin_orbit_eV_per_atom": -1.411, "band_gap_with_spin_orbit_eV": 0.09, "dimensions_of_bonding": 3, "is_polar": false, "nearest_neighbours_Å": {"Pt–O": 2.01, "Pu–O": 2.04, "Ag–O": 2.35}, "neighbours": {"Ag": "6 O at 2.35 Å [AgO₆ octahedron, angles 87 to 93°]", "Pt": "6 O at 2.01 Å [PtO₆ octahedron, angles 84 to 93°]", "Pu": "6 O at 2.04 Å [PuO₆ octahedron, angles 82 to 94°]", "O": "1 Pt at 2.01 Å, 1 Pu at 2.04 Å and 1 Ag at 2.35 Å"}, "shortest_distances_of_other_pairs_Å": {"Pt–Pu": 3.04, "Ag–Pt": 3.95, "Ag–Pu": 3.95}, "lowest_mixture_of_other_formulas": [{"formula": "AgPtO3", "space_group": "Cmmm", "share_of_atoms": 0.556, "formation_energy_eV_per_atom": -0.463, "structure_is_from": "our own calculations"}, {"formula": "PuO2", "space_group": "Fm-3m", "share_of_atoms": 0.333, "formation_energy_eV_per_atom": -3.581, "structure_is_from": "the Materials Project"}, {"formula": "O2", "space_group": "C2/m", "share_of_atoms": 0.111, "formation_energy_eV_per_atom": -0.028, "structure_is_from": "the Materials Project"}], "energy_above_that_mixture_meV_per_atom": 120}, "notes_on_the_results": {"notes": ["Through its 6 O, Ag shares corners with 6 Pt and 6 Pu. Through its 6 O, Pt shares edges with 3 Pu, and corners with 6 Ag. Through its 6 O, Pu shares edges with 3 Pt, and corners with 6 Ag."]}, "run_times": {"relaxation_and_ground_state": ["The learned potential PET-OMat, first guess at the structure, which DFT may not use (18 atoms): 7 s on 4 vCPUs (AMD EPYC).", "r²SCAN single point, 6 runs (18 atoms): from 24 s (75 k-points, light settings) to 92 s (96 k-points, spin-polarised, light settings) on 4 vCPUs (Intel Xeon), summing to 6.1 min.", "r²SCAN single point, 13 runs (spin-polarised): from 17 s (18 atoms, 196 k-points) to 2.8 min (36 atoms, 48 k-points, light settings) on 16 vCPUs, summing to 15 min.", "r²SCAN relaxation (18 atoms, 75 k-points, spin-polarised, 5 steps): 45 s on 16 vCPUs (Intel Xeon).", "r²SCAN single point with band energies, 3 runs (36 atoms, spin-polarised): from 62 s (24 k-points, bands at 14 k-points) to 3.9 min (96 k-points, bands at 114 k-points) on 16 vCPUs (Intel Xeon), summing to 6.5 min.", "r²SCAN+SOC single point with band energies (36 atoms, 24 k-points, bands at 14 k-points): 12 min on 16 vCPUs (Intel Xeon).", "Together these used 9.7 vCPU-hours."]}}